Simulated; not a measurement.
{"material": "amorphous SiO₂/largely crystalline HfO₂ with an oxide layer of 75% V and 25% Ti", "family": "dipole layers between amorphous silica and largely crystalline hafnia", "design": {"dopant": "V", "codopant": "Ti", "share": 25}, "added_cations_1e14_per_cm2": {"Ti": 1.81, "V": 5.44}, "method": "Learned potentials made this structure. NEP89 quenched the two films, and PET-MAD relaxed them, and then, with every mass set to 25 u, melted the middle of the stack at 5000 K, held it at 3200 K for 4.5 ps, cooled it to 1400 K in 9 ps and then to 100 K, and relaxed it. r²SCAN at 500 eV (PAW, Γ point, dipole correction) then relaxed it for up to 12 steps, towards 0.12 eV/Å. Atoms tagged 0 stayed where the potentials put them, and those tagged 2 moved as one body. The undoped stacks' and crystalline oxides' values were calculated beforehand in the DFT code, with the same PAW files. A threshold shift is the vacuum step of a blank, which is the same stack with a layer of HfO₂, less this stack's.", "check_against_measurements": "This method missed its check: for six elements, differences between mean shifts were 0.32 V off, where 0.25 was allowed and predicting no change gives 0.44. That supports a large change's direction, and not its size. The other quantities are unchecked. Measured with Ti alone, in other stacks: about +0.25 V for 1 nm of its oxide (Maeng et al., Applied Physics Letters 96, 082905, 2010). No measured shift was compared for V.", "limits": "There is no silicon channel, gate metal or fixed charge, and the layer was put at the interface by hand. The potentials have no explicit long-range electrostatics. PET-MAD's energies favour large dipoles more than r²SCAN's do, so it probably exaggerates differences between layers. The slab's free faces can set its gap. The melt's height is fixed by an assumed volume for each oxide, which the added thickness mostly repeats.", "note": "This is one small glass. Its step scatters from glass to glass by 0.6 to 1.2 V, depending on the layer, so only the mean of many is a prediction. A state's shares are as the DFT code divides it among the atoms, and another division would give other shares.", "zero_of_the_shifts": "The blank only adds HfO₂ to HfO₂, which should shift nothing, yet its vacuum step lies 0.26 ± 0.05 V from that of the stack with no layer, for an unknown cause. So the zero of these shifts is unsure by about that much, and those from the blank were mostly more negative than the measured ones. This layer's mean shift is negative from the blank and positive from the stack with no layer, so the calculation doesn't show which way it moves a threshold.", "threshold_shift_of_all_cells_V": {"mean": -0.222, "standard_error": 0.061, "cells": 125, "mean_from_the_stack_with_no_layer": 0.061}, "r2SCAN": {"vacuum_step_hafnia_less_silica_eV": -1.497, "slab_gap_eV": 2.415, "highest_filled_state_shares": {"O": 0.94, "Si": 0.01, "Hf": 0.02, "Ti": 0.01, "V": 0.01}, "lowest_empty_state_shares": {"O": 0.24, "Si": 0.01, "Hf": 0.0, "Ti": 0.02, "V": 0.72}, "threshold_shift_V": 0.352, "largest_force_left_eV_per_angstrom": 0.205, "dopants": {"Ti": {"effective_coordination_number": 4.52, "oxygen_bond_angstrom": 1.883, "share_of_its_oxygens_on_Si": 0.18, "share_of_its_oxygens_on_Hf": 0.64}, "V": {"effective_coordination_number": 4.08, "oxygen_bond_angstrom": 1.744, "share_of_its_oxygens_on_Si": 0.19, "share_of_its_oxygens_on_Hf": 0.73}}, "Si_O_Si_bridges": 43, "oxygens_on_one_Si": 10, "O_O_bonds": 0}, "structure_from_the_learned_potentials": {"cell_angstrom": [10.5, 10.5, 30.0], "elements": "O O O O O O O O O Si O O Si Si O Si Si Si O O O O O O O Si O O O O O Si O O O O O O O O O O Si Si Si O Si O O O Si O O O Si Si O O Si Si Si O Si O Si Si O O Si O Si Si O Hf O O Hf Hf Hf O O Hf Hf O O O O Hf O O O O Hf Hf Hf Hf Hf O O O O Hf Hf O O O Hf O Hf O O O Hf Hf O O Hf O O Hf O Hf O O O Hf Hf O O O O O O Hf O O O O O O O O O O Ti V V V O O O O Ti O O O V O O O O O V V O O O O O O O", "tags": "011011101101010001010010001001110010000111001101111111010001000001001111211122121221111211221111112221122222122211212222221212211111221222121111111111111111111111111111111", "positions_angstrom": [[2.528, 2.356, 7.926], [2.666, 8.501, 10.822], [9.035, 10.062, 11.03], [9.384, 2.866, 5.653], [1.36, 4.28, 17.306], [0.58, 3.877, 11.794], [5.11, 7.354, 15.247], [5.701, 1.542, 8.311], [4.22, 1.801, 10.458], [1.563, 7.61, 10.078], [9.777, 0.232, 5.922], [1.443, 6.12, 10.722], [1.121, 2.605, 8.7], [9.149, 0.386, 12.412], [4.651, 5.591, 5.383], [5.046, 5.304, 8.537], [5.757, 1.38, 6.698], [9.173, 8.984, 9.834], [10.267, 6.33, 7.738], [6.756, 2.503, 10.694], [6.161, 8.542, 8.04], [0.676, 4.146, 8.543], [4.244, 7.802, 12.802], [8.3, 8.687, 6.371], [2.06, 7.514, 8.524], [2.782, 2.344, 6.307], [0.866, 9.355, 16.59], [6.246, 7.569, 5.597], [6.214, 5.723, 7.505], [5.471, 5.582, 18.836], [0.043, 8.173, 10.165], [0.131, 5.323, 11.255], [2.756, 3.814, 5.619], [6.211, 10.37, 6.224], [7.801, 1.164, 12.728], [10.495, 1.789, 7.858], [9.468, 9.701, 8.377], [2.093, 6.323, 6.214], [4.251, 1.66, 6.085], [5.357, 8.866, 10.617], [1.187, 1.978, 10.153], [7.81, 8.041, 9.878], [6.706, 8.83, 6.543], [8.045, 3.649, 6.239], [1.387, 8.184, 15.632], [1.924, 0.093, 18.835], [3.29, 5.213, 6.202], [9.358, 10.003, 13.774], [10.39, 1.413, 12.353], [5.28, 6.567, 9.579], [3.776, 7.425, 14.307], [5.29, 3.974, 9.363], [3.891, 10.344, 12.201], [9.996, 6.082, 12.533], [1.117, 7.121, 7.252], [3.875, 1.441, 12.009], [1.428, 1.684, 5.658], [7.371, 4.934, 5.411], [9.78, 4.975, 8.504], [1.025, 2.334, 11.717], [6.162, 5.963, 5.9], [6.855, 2.518, 6.262], [9.676, 9.382, 6.806], [8.59, 4.231, 7.679], [10.389, 1.69, 6.226], [6.179, 7.961, 9.545], [3.717, 4.89, 7.732], [0.492, 8.458, 6.561], [4.051, 8.859, 11.598], [9.474, 5.227, 10.086], [5.508, 2.412, 9.673], [10.292, 6.207, 14.108], [3.623, 9.018, 24.617], [3.57, 4.584, 18.968], [8.895, 4.467, 19.136], [3.583, 0.439, 20.937], [1.874, 2.618, 24.187], [1.875, 7.866, 24.184], [8.206, 6.895, 16.771], [7.126, 6.577, 24.553], [8.918, 10.048, 19.315], [3.624, 5.202, 23.086], [5.375, 7.866, 24.185], [0.314, 7.683, 14.484], [9.475, 0.703, 16.432], [6.792, 9.952, 18.021], [7.345, 2.436, 20.365], [0.128, 10.453, 23.086], [2.97, 6.058, 14.505], [2.759, 8.597, 14.874], [0.122, 3.768, 24.61], [5.373, 9.333, 22.797], [0.426, 3.972, 19.311], [5.982, 1.045, 17.006], [5.395, 1.5, 20.494], [6.753, 2.771, 12.643], [6.897, 3.967, 19.132], [7.135, 5.404, 20.889], [0.125, 6.579, 24.553], [3.626, 1.328, 24.559], [1.875, 4.082, 22.795], [5.537, 6.766, 20.525], [1.676, 1.348, 20.472], [8.877, 9.337, 22.793], [1.877, 1.355, 22.605], [8.878, 6.608, 22.599], [8.874, 2.616, 24.18], [0.125, 9.02, 24.611], [9.135, 1.382, 20.436], [7.122, 3.766, 24.606], [5.371, 1.354, 22.599], [7.126, 1.327, 24.55], [9.003, 6.358, 20.268], [3.667, 9.492, 19.106], [5.374, 6.605, 22.602], [3.662, 5.523, 17.092], [5.373, 2.616, 24.18], [8.874, 4.085, 22.792], [8.88, 1.357, 22.597], [0.124, 5.202, 23.085], [1.877, 6.604, 22.602], [7.125, 10.45, 23.084], [0.034, 2.73, 20.944], [3.625, 3.769, 24.613], [0.154, 0.14, 21.049], [7.124, 5.202, 23.085], [3.625, 10.451, 23.09], [0.134, 5.282, 20.974], [4.975, 2.148, 12.958], [4.82, 0.689, 18.717], [6.806, 2.668, 17.642], [6.994, 0.061, 20.876], [1.877, 9.33, 22.793], [8.876, 7.869, 24.181], [5.266, 8.66, 20.016], [3.624, 6.577, 24.557], [0.125, 1.327, 24.557], [5.372, 4.083, 22.79], [10.455, 1.82, 18.75], [7.125, 9.018, 24.61], [1.777, 5.758, 19.27], [3.869, 2.964, 17.613], [8.573, 8.656, 15.986], [7.559, 7.828, 20.28], [0.645, 0.508, 17.407], [7.426, 4.801, 14.685], [7.383, 9.426, 19.52], [8.62, 10.222, 15.366], [4.448, 1.233, 15.726], [1.679, 1.508, 16.406], [3.804, 5.629, 20.88], [2.693, 8.117, 20.311], [4.962, 6.912, 17.004], [2.431, 2.037, 12.428], [0.626, 5.018, 14.801], [8.787, 6.053, 14.815], [2.019, 5.216, 15.982], [2.975, 3.64, 15.197], [6.491, 4.846, 13.292], [3.93, 8.271, 17.601], [0.167, 7.708, 20.546], [7.051, 0.339, 15.399], [3.224, 2.35, 16.203], [1.609, 6.882, 20.641], [7.886, 3.227, 14.568], [1.49, 6.819, 16.539], [6.603, 7.479, 17.63], [5.022, 3.326, 19.931], [6.843, 5.258, 16.252], [2.282, 3.155, 19.772], [9.293, 6.833, 18.34]]}, "structure_after_r2SCAN": {"cell_angstrom": [10.5, 10.5, 30.0], "elements": "O O O O O O O O O Si O O Si Si O Si Si Si O O O O O O O Si O O O O O Si O O O O O O O O O O Si Si Si O Si O O O Si O O O Si Si O O Si Si Si O Si O Si Si O O Si O Si Si O Hf O O Hf Hf Hf O O Hf Hf O O O O Hf O O O O Hf Hf Hf Hf Hf O O O O Hf Hf O O O Hf O Hf O O O Hf Hf O O Hf O O Hf O Hf O O O Hf Hf O O O O O O Hf O O O O O O O O O O Ti V V V O O O O Ti O O O V O O O O O V V O O O O O O O", "tags": "011011101101010001010010001001110010000111001101111111010001000001001111211122121221111211221111112221122222122211212222221212211111221222121111111111111111111111111111111", "positions_angstrom": [[2.528, 2.356, 7.926], [2.656, 8.425, 10.864], [8.999, 10.144, 10.95], [9.384, 2.866, 5.653], [1.515, 4.002, 17.15], [0.51, 3.771, 11.792], [5.178, 7.182, 15.245], [5.701, 1.542, 8.311], [4.297, 1.737, 10.464], [1.545, 7.576, 10.084], [9.777, 0.232, 5.922], [1.398, 6.073, 10.715], [1.121, 2.605, 8.7], [9.289, 0.388, 12.353], [4.651, 5.591, 5.383], [5.046, 5.304, 8.537], [5.757, 1.38, 6.698], [9.169, 8.995, 9.827], [10.267, 6.33, 7.738], [6.798, 2.512, 10.665], [6.161, 8.542, 8.04], [0.676, 4.146, 8.543], [4.287, 7.766, 12.817], [8.3, 8.687, 6.371], [2.06, 7.514, 8.524], [2.782, 2.344, 6.307], [0.836, 9.103, 16.59], [6.246, 7.569, 5.597], [6.214, 5.723, 7.505], [5.59, 5.326, 18.742], [0.036, 8.178, 10.183], [0.109, 5.239, 11.249], [2.756, 3.814, 5.619], [6.211, 10.37, 6.224], [8.207, 1.504, 12.712], [10.495, 1.789, 7.858], [9.468, 9.701, 8.377], [2.093, 6.323, 6.214], [4.251, 1.66, 6.085], [5.34, 8.858, 10.621], [1.259, 1.972, 10.142], [7.808, 8.049, 9.885], [6.706, 8.83, 6.543], [8.045, 3.649, 6.239], [1.436, 7.982, 15.629], [1.986, -0.179, 18.725], [3.29, 5.213, 6.202], [9.213, 9.857, 13.609], [10.727, 1.125, 12.354], [5.286, 6.566, 9.578], [3.842, 7.31, 14.309], [5.277, 3.972, 9.372], [3.846, 10.308, 12.21], [9.953, 5.971, 12.533], [1.117, 7.121, 7.252], [3.965, 1.402, 12.016], [1.428, 1.684, 5.658], [7.371, 4.934, 5.411], [9.78, 4.975, 8.504], [1.14, 2.278, 11.718], [6.162, 5.963, 5.9], [6.855, 2.518, 6.262], [9.676, 9.382, 6.806], [8.59, 4.231, 7.679], [10.389, 1.69, 6.226], [6.178, 7.965, 9.548], [3.717, 4.89, 7.732], [0.492, 8.458, 6.561], [4.044, 8.82, 11.615], [9.448, 5.188, 10.084], [5.532, 2.411, 9.663], [10.304, 6.081, 14.096], [3.756, 8.614, 24.502], [3.688, 4.224, 18.874], [9.0, 4.248, 19.003], [3.702, 0.061, 20.843], [2.006, 2.214, 24.071], [2.007, 7.462, 24.069], [8.288, 6.873, 16.795], [7.258, 6.173, 24.438], [8.958, 9.492, 19.168], [3.756, 4.798, 22.971], [5.507, 7.462, 24.07], [0.36, 7.542, 14.464], [9.597, 0.591, 16.139], [6.851, 10.04, 17.968], [7.492, 2.061, 20.158], [0.26, 10.049, 22.97], [3.054, 5.917, 14.445], [2.811, 8.445, 14.911], [0.254, 3.364, 24.495], [5.505, 8.929, 22.682], [0.465, 3.605, 19.223], [5.846, 1.027, 16.902], [5.562, 1.107, 20.368], [6.83, 2.827, 12.59], [7.025, 3.674, 19.062], [7.232, 5.028, 20.805], [0.257, 6.175, 24.438], [3.758, 0.924, 24.444], [2.007, 3.678, 22.68], [5.674, 6.488, 20.435], [1.791, 1.004, 20.398], [9.009, 8.933, 22.678], [2.009, 0.951, 22.49], [9.01, 6.204, 22.483], [9.006, 2.212, 24.064], [0.258, 8.616, 24.495], [9.18, 0.843, 20.295], [7.254, 3.362, 24.491], [5.503, 0.95, 22.484], [7.258, 0.923, 24.434], [9.102, 6.075, 20.214], [3.711, 9.196, 19.025], [5.506, 6.201, 22.486], [3.788, 5.296, 17.033], [5.505, 2.212, 24.065], [9.006, 3.681, 22.676], [9.012, 0.953, 22.482], [0.256, 4.798, 22.969], [2.009, 6.2, 22.486], [7.257, 10.046, 22.969], [0.118, 2.304, 20.764], [3.757, 3.365, 24.497], [0.286, -0.258, 20.913], [7.256, 4.798, 22.969], [3.757, 10.047, 22.975], [0.237, 4.888, 20.871], [5.14, 2.019, 12.943], [4.776, 0.435, 18.604], [6.858, 2.572, 17.443], [7.17, -0.31, 20.74], [2.01, 8.926, 22.678], [9.008, 7.465, 24.066], [5.382, 8.411, 19.886], [3.756, 6.173, 24.441], [0.257, 0.923, 24.441], [5.504, 3.679, 22.675], [10.328, 1.45, 18.576], [7.257, 8.614, 24.494], [1.875, 5.371, 19.17], [4.12, 2.666, 17.388], [8.556, 8.609, 15.941], [7.587, 7.453, 20.308], [0.672, 0.293, 17.309], [7.367, 4.833, 14.714], [7.359, 8.989, 19.215], [8.57, 10.148, 15.232], [4.366, 1.024, 15.468], [1.726, 1.315, 16.334], [3.898, 5.235, 20.768], [2.861, 7.72, 20.216], [5.094, 6.641, 16.998], [2.586, 2.156, 12.406], [0.669, 4.882, 14.729], [8.818, 5.949, 14.848], [2.098, 5.016, 15.867], [3.033, 3.48, 15.026], [6.556, 4.863, 13.232], [4.012, 7.983, 17.526], [0.332, 7.325, 20.516], [7.022, 0.329, 15.343], [3.234, 2.163, 16.021], [1.768, 6.482, 20.544], [7.78, 3.262, 14.704], [1.576, 6.601, 16.502], [6.761, 7.523, 17.813], [5.15, 2.961, 19.826], [6.81, 5.372, 16.293], [2.357, 2.762, 19.537], [9.388, 6.674, 18.314]]}, "run_times": ["melt and quench of 2 cells with the learned potential PET-MAD, 64 runs (171 atoms): 2,806 to 5,474 s each on 4 vCPUs (AMD EPYC, Intel Xeon).", "r²SCAN relaxation, 127 runs (171 atoms): 115 to 875 s each on 16 vCPUs (AMD EPYC, Intel Xeon).", "HSE06 single point, 4 runs (171 atoms): 516 to 1,240 s each on 16 vCPUs (AMD EPYC, Intel Xeon)."]}